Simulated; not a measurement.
{"formula": "NbO2", "space_group": "P2_1/c", "property": "vacancy", "of": {"defect": "Nb vacancy", "charge": 0}, "method": {"name": "r²SCAN supercell, relaxed in a fixed cell", "program": "dft", "known_error": "In 25 pure metals the vacancy's energy was 0.3 eV from the measured one on average and up to 1.1 eV off, and five vacancies other than O's in compounds with a gap were 0.2 to 1.1 eV too low; no alloy or metallic compound was checked, and of magnetic compounds only two oxides, whose O vacancies were 0.3 and 0.9 eV too high."}, "notes": ["Only the neutral defect was calculated, though in a crystal with a gap a charged one may cost less."], "caution": "The crystal's structure or ground state is in some doubt; see the notes after the results.", "values": {"formation_energy_with_its_atom_put_in_its_element_eV": null, "element_as": null, "change_of_net_moment_muB": null}, "structure": {"cell": {"a": 5.692, "b": 4.845, "c": 5.7, "beta": 116.53}, "sites": [["Nb", "4e", 0.2309, 0.0227, 0.2156], ["O", "4e", 0.1242, 0.7281, 0.404], ["O", "4e", 0.4045, 0.1997, 0.6083]], "relaxed_in": "r²SCAN", "starting_structure": "a calculated one from the Open Quantum Materials Database"}, "ground_state": {"method": "r²SCAN", "program": "dft", "energy_above_hull_meV_per_atom": 0, "magnetic_order": "none"}, "notes_on_the_results": {"notes": ["Its energy isn't settled. With the atom put back, the supercell doesn't return to the crystal's state, but stays 0.55 eV above it. In a supercell of 96 atoms that repeats every 11.4 Å, the calculation gave 2.58 eV for the vacancy, against bcc Nb (space group Im-3m). That is after 0.10 eV was taken off, by an estimate, for electrons or holes that crowd the bands. Relaxed again without the vacancy, the supercell stays 0.55 eV above the undistorted crystal, so the vacancy is set against the undistorted one, with only 0.05 eV taken off for that. A lone vacancy's energy in this crystal may be very different, so nothing here counts as a value. A learned potential (PET-OMat) gave DFT its first guess. Six further starting structures for DFT had a new bond or two between the vacancy's anions. Those gave no clearly lower form.", "The remaining notes are on the crystal's structure and ground state.", "In r²SCAN, a gap as narrow as this crystal's is often half the real one, or less."]}, "run_times": {"this_property": ["The learned potential PET-OMat, relaxations of a supercell with a vacancy (95 atoms, 1 defect position): 82 s on 16 vCPUs (Intel Xeon).", "r²SCAN relaxation in a fixed cell, 10 runs (8 k-points): from 1.7 min (96 atoms, 12 steps) to 3.3 min (95 atoms, 19 steps) on 16 vCPUs (AMD EPYC), summing to 25 min.", "r²SCAN single point, 23 runs: from 49 s (95 atoms, 8 k-points) to 2.7 min (95 atoms, 8 k-points, spin-polarised) on 16 vCPUs (AMD EPYC), summing to 35 min.", "r²SCAN single point (12 atoms, 64 k-points): 9 s on 4 vCPUs (AMD EPYC).", "Together these used 16 vCPU-hours.", "Its runs, timed or not, include those on the perfect crystal, but not any shared ones behind its element's energy."]}}